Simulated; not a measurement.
{"formula": "AgRuO4", "space_group": "I4_1/a", "property": "a calculation that gave no result", "of": {"calculation": "spin-polarised G₀W₀", "settings": {"start": "HSE06"}}, "method": {"name": "spin-polarised G₀W₀, for the crystal as relaxed in r²SCAN", "program": "VASP 6.6.1"}, "notes": ["The remaining notes are on the crystal's structure and ground state.", "Without a U, r²SCAN can turn an insulating oxide or halide with moments into a metal.", "r²SCAN can give a metal moments that are too large, or that the real one lacks, and can choose the wrong order."], "caution": "The crystal's structure or ground state is in some doubt; see the notes after the results.", "structure": {"origin_choice": 2, "cell": {"a": 5.134, "c": 11.762}, "sites": [["Ag", "4a", 0, 0.25, 0.125], ["Ru", "4b", 0, 0.25, 0.625], ["O", "16f", 0.1514, 0.0077, 0.7047]], "relaxed_in": "r²SCAN", "starting_structure": "a calculated one from the Materials Project"}, "ground_state": {"method": "r²SCAN", "program": "our DFT code", "energy_above_hull_meV_per_atom": 15, "magnetic_order": "antiferromagnetic"}, "notes_on_the_results": {"notes": ["In so large a cell the basis's effect is found with parallel spins, and with those r²SCAN+U left no gap.", "The remaining notes are on the crystal's structure and ground state.", "In its magnetic order, a distortion strains the crystal by up to 0.3%, which is averaged out in the structure that is given."]}, "run_times": {"this_calculation": ["VASP, ground state for G₀W₀, unfinished (12 atoms, 4 k-points): 50 s on 16 vCPUs (Intel Xeon)."]}}